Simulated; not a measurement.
{"formula": "Ra2AcOsO6", "space_group": "Fm-3m", "property": "electric field gradients and quadrupole couplings", "method": {"name": "r²SCAN", "program": "dft", "known_error": "In our tests on 74 crystals, none a known magnet or with a U, 83 quadrupole couplings lay typically 10% from the measured ones, but small ones can be far off, and in four salts with nearly degenerate d orbitals Fe's Mössbauer splittings were mostly 1.6 to 3 times too large."}, "notes": ["The gradients are for atoms at rest. Vzz is the tensor's principal value of largest size. A coupling is the size of eQVzz/h, for the isotope's tabulated quadrupole moment Q (Stone, IAEA, INDC(NDS)-0833, 2021).", "Spin–orbit coupling is left out, which can move the gradients at and beside Os. In our tests it moved some heavy elements' by next to nothing, and Bi's in Bi₂Se₃ by over half.", "We haven't compared a gradient at Ra and Ac with measurement, so the known error doesn't cover it.", "The gradients are those of the magnetic state, whose order, uneven filling of the orbitals or slight distortion can give a site a gradient or an asymmetry that the structure's symmetry forbids. Where it makes a site's atoms differ, the largest is given. An NQR line leaves out the hyperfine field of that order, which would split it.", "The remaining notes are on the crystal's structure and ground state.", "Nearly all the compounds of Ra from which the hull is built are copies of like elements' compounds, so a missing competing phase is likelier than usual.", "The magnetic orders were compared without spin–orbit coupling, which is strong on Os, and can change which is lowest.", "r²SCAN can choose the wrong magnetic order, or give one to a crystal that really has none."], "caution": "The crystal's structure or ground state is in some doubt; see the notes after the results.", "values": {"sites": {"Ra": {"Vzz_1e21_V_per_m2": 0.45, "asymmetry": 0.0}, "Ac": {"Vzz_1e21_V_per_m2": -0.51, "asymmetry": 0.0}, "Os": {"Vzz_1e21_V_per_m2": 0.0}, "O": {"Vzz_1e21_V_per_m2": 4.04, "asymmetry": 0.04, "Vzz_axis": "along ⟨100⟩ (towards a neighbouring Os)", "isotope": "17O", "quadrupole_coupling_size_MHz": 2.5, "highest_NQR_line_MHz": 0.751}}}, "structure": {"cell": {"a": 8.792}, "sites": [["Ra", "8c", 0.25, 0.25, 0.25], ["Ac", "4a", 0, 0, 0], ["Os", "4b", 0.5, 0.5, 0.5], ["O", "24e", 0.2761, 0, 0]], "relaxed_in": "r²SCAN", "starting_structure": "a guess, made by putting other elements into another crystal's structure, with its cell estimated from like compounds, by learned potentials and a fit to DFT's volumes"}, "ground_state": {"method": "r²SCAN", "program": "dft", "energy_above_hull_meV_per_atom": 0, "magnetic_order": "antiferromagnetic"}, "notes_on_the_results": {"notes": ["Among the atoms of O, Vzz lies along 3 different directions.", "By Löwdin's projections, O's p orbital along the axis of Vzz holds 1.56 electrons, and the two across it 1.68 each on average. These counts move charge from anions to cations, so they compare only between sites with like neighbours, and to about 0.03 electron. In our tests an imbalance of under 0.2 electron followed the gradient poorly.", "The remaining notes are on the crystal's structure and ground state.", "Without a U, the gap in r²SCAN of a compound with moments on an open d shell can be several times too narrow."]}, "run_times": {"this_property": ["r²SCAN single point with electric field gradients (20 atoms, 108 k-points, spin-polarised): 15 s on 16 vCPUs (Intel Xeon).", "r²SCAN single point (20 atoms, 108 k-points, spin-polarised): 31 s on 16 vCPUs (Intel Xeon).", "Together these used 12 vCPU-minutes."]}}